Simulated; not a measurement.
{"formula": "Mo2Ir3B5", "space_group": "Imm2", "property": "surface energy and work function", "of": {"face": "(0 1 0)", "termination": "half a plane of IrB, with Ir at 1.47 Å beneath it as cut"}, "method": {"name": "r²SCAN on a slab", "program": "dft", "known_error": "In our r²SCAN tests, work functions were 0.2 eV too low on average and up to 0.7 (37 faces of 16 crystals), and five elements' mean surface energies within 21% of measurement; compounds' are untested."}, "notes": ["The surface stress is rough: in our test on one face of a metal, it went from 0.8 to 1.9 N/m with the mesh and the thickness.", "The cut leaves half of one plane on each side, and a face that ends in a whole plane can have very different values.", "The cut breaks 22.1 Ir–Ir (2.77 to 2.94 Å), 14.8 Ir–B (2.19 Å), 14.8 Mo–Ir (2.78 Å) and 7.4 Mo–B (2.86 Å) bonds per nm², for the two new faces together.", "The slab is bare and stoichiometric. A learned potential (PET-OMat) chose its cut and starting positions, from which r²SCAN relaxed it. A reconstruction may have been missed, and no other thickness was tried.", "The values leave out spin–orbit coupling."], "structure": {"cell": {"a": 2.884, "b": 15.646, "c": 4.699}, "sites": [["Mo", "4d", 0, 0.3484, 0], ["Ir", "2a", 0, 0, 0.4976], ["Ir", "4d", 0, 0.0941, -0.0009], ["B", "2b", 0, 0.5, 0.3402], ["B", "4d", 0, 0.2202, 0.1979], ["B", "4d", 0, 0.2211, 0.8007]], "relaxed_in": "r²SCAN", "starting_structure": "a calculated one, made by putting other elements into a structure from the Materials Project or the Crystallography Open Database and relaxing it with the learned potential PET-OMat", "slab": {"atoms": 40, "thickness_A": 15.6, "surface_cell": {"a": 2.88, "b": 9.4, "gamma": 90.0}}}, "values": {"surface_energy_J_per_m2": 2.91, "work_function_eV": 4.9, "tensile_surface_stress_averaged_over_directions_N_per_m": 1.4, "outer_atoms_move_out_from_slab_middle_A": {"Ir": -0.14, "B": -0.33}}, "ground_state": {"method": "r²SCAN", "program": "dft", "energy_above_hull_meV_per_atom": 0, "magnetic_order": "none"}, "notes_on_the_results": {"notes": ["Another cut of this face gives 2.9 J/m², as the mean of its two sides."]}, "run_times": {"this_property": ["The learned potential PET-OMat, first guess at the structure, which DFT may not use (10 atoms): 8 s on 4 vCPUs (AMD EPYC).", "The learned potential PET-OMat, screening and relaxations of candidate slabs, 4 runs (at most 112 atoms): from 36 s (1 face) to 5.3 min (13 faces) on 16 vCPUs, summing to 8.4 min.", "r²SCAN relaxation in a fixed cell, 6 runs (cell with vacuum): from 22 s (20 atoms, 104 k-points, 6 steps) to 2.4 min (30 atoms, 65 k-points, 8 steps) on 16 vCPUs, summing to 9.0 min.", "r²SCAN single point, 10 runs: from 21 s (20 atoms, 228 k-points, cell with vacuum) to 86 s (30 atoms, 114 k-points, cell with vacuum) on 16 vCPUs, summing to 9.1 min.", "Together these used 7.1 vCPU-hours.", "These runs were for 6 cuts of its faces together."]}}